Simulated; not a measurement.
{"series": "ScBr2* + H* → ScBr* + HBr*, on the clean faces of conductors", "what_changes": "the face", "about": "These values are gathered from the members' own records, and the series may have further members that aren't given here. A pair of members is compared in the methods that have both. The methods disagree on it if two put it in opposite orders, each by more than any stated margin, and it's otherwise too close to tell if one is within that margin. Signs are counted likewise. A percentage is null where the mean size is within the margin. Agreement between methods doesn't show that they're right.", "quantities": [{"quantity": "the reaction's energy, in eV", "methods_and_checks": ["Plane-wave PAW DFT. rev-vdW-DF2 made the structures and vibrations, from starts that learned potentials proposed, and r²SCAN+rVV10, optB88-vdW and RPBE are single points on those structures. optB88-vdW is close kin to rev-vdW-DF2, so their agreement shows little, and RPBE has no dispersion, so it binds large fragments too weakly. A star marks what is adsorbed. Each fragment is alone in its cell on a clean face, where a film that grows is crowded and rough. Energies are electronic, with no zero-point energy unless they say so. Against 9 binding energies of H, O and small molecules on Ru, Rh and Ir, derived from measurements, the mean absolute error was 0.33 eV (29% of the mean size) in rev-vdW-DF2, 0.49 (43%) in r²SCAN+rVV10, 0.33 (29%) in optB88-vdW and 0.29 (25%) in RPBE. In rev-vdW-DF2, all of them were too strong. RPBE's error is mostly that of NH₃ and two alkanes, which it binds too weakly or not at all. In rev-vdW-DF2, 7 differences between them of over 0.2 eV (0.61 on average) were 25% off, and 100% had the right sign. So rev-vdW-DF2 missed our pass mark (0.2 eV and 25%, with differences under 50% off and 85% right in sign). Trends between faces are barely tested. No measured case had a halogen, a precursor or a large ligand, or was on Mo or a compound. In all 26 whole reactions that were checked against tabulated enthalpies (of metal halides, carbonyls and RuO₄), all four methods put the way from the gaseous precursor to the film too far uphill, by a mean 1.6 to 1.9 eV a molecule (47% to 57% of the mean size). Their spread doesn't show this error, and how it's shared among the steps is unknown."], "members": [{"member": "Al₃Sc(111)", "rev-vdW-DF2": 2.73, "r²SCAN+rVV10": 2.92, "optB88-vdW": 2.81, "RPBE": 2.59}, {"member": "ScSi(010)", "rev-vdW-DF2": 3.31, "r²SCAN+rVV10": 3.58, "optB88-vdW": 3.42, "RPBE": 3.32}], "agreement": {"margin": 0.05, "all methods but RPBE": {"on_each_member's_sign": {"agree": 2, "disagree": 0}, "on_each_pair's_order": {"agree": 1, "disagree": 0}}, "all methods": {"on_each_member's_sign": {"agree": 2, "disagree": 0}, "on_each_pair's_order": {"agree": 1, "disagree": 0}}, "r²SCAN+rVV10 against rev-vdW-DF2": {"on_each_member's_sign": {"agree": 2, "disagree": 0}, "on_each_pair's_order": {"agree": 1, "disagree": 0}, "mean_difference": 0.23, "mean_absolute_difference_as_percent_of_the_mean_size": 7.6, "mean_absolute_difference_in_changes_between_members_as_percent_of_their_mean_size": 13.8}, "optB88-vdW against rev-vdW-DF2": {"on_each_member's_sign": {"agree": 2, "disagree": 0}, "on_each_pair's_order": {"agree": 1, "disagree": 0}, "mean_difference": 0.095, "mean_absolute_difference_as_percent_of_the_mean_size": 3.1, "mean_absolute_difference_in_changes_between_members_as_percent_of_their_mean_size": 5.2}, "RPBE against rev-vdW-DF2": {"on_each_member's_sign": {"agree": 2, "disagree": 0}, "on_each_pair's_order": {"agree": 1, "disagree": 0}, "mean_difference": -0.065, "mean_absolute_difference_as_percent_of_the_mean_size": 2.5, "mean_absolute_difference_in_changes_between_members_as_percent_of_their_mean_size": 25.9}}}, {"quantity": "the barrier, as the rise from the reactants to the highest of them, the top and the products, in eV", "methods_and_checks": ["Plane-wave PAW DFT. rev-vdW-DF2 made the structures and vibrations, from starts that learned potentials proposed, and r²SCAN+rVV10, optB88-vdW and RPBE are single points on those structures. optB88-vdW is close kin to rev-vdW-DF2, so their agreement shows little, and RPBE has no dispersion, so it binds large fragments too weakly. A star marks what is adsorbed. Each fragment is alone in its cell on a clean face, where a film that grows is crowded and rough. Energies are electronic, with no zero-point energy unless they say so. Against 15 barriers of small molecules on Ru, Rh, Ir and NiAl, derived from measurements (three are those of functionals that match molecular beams, one of them RPBE), the mean absolute error was 0.41 eV (46% of the mean size) in rev-vdW-DF2, 0.50 (55%) in r²SCAN+rVV10, 0.35 (39%) in optB88-vdW and 0.16 (18%) in RPBE. On average rev-vdW-DF2 put the 7 from the gas 0.56 eV (77%) too low, the 5 splittings on the surface 0.29 eV (31%) too low and the 3 recombinations 0.28 eV (22%) too high. In rev-vdW-DF2, 29 differences between them of over 0.2 eV (0.87 on average) were 58% off, and 86% had the right sign. So rev-vdW-DF2 missed our pass mark (0.2 eV and 25%, with differences under 50% off and 85% right in sign). RPBE met it. Trends between faces are barely tested. No measured case had a halogen, a precursor or a large ligand, or was on Mo or a silicide. In all 26 whole reactions that were checked against tabulated enthalpies (of metal halides, carbonyls and RuO₄), all four methods put the way from the gaseous precursor to the film too far uphill, by a mean 1.6 to 1.9 eV a molecule (47% to 57% of the mean size). Their spread doesn't show this error, and how it's shared among the steps is unknown."], "members": [{"member": "Al₃Sc(111)", "note": "In DFT a rough band between a minimum of the reactants and one of the products showed no saddle above both, so the top is the highest minimum on it.", "rev-vdW-DF2": 2.86, "r²SCAN+rVV10": 3.06, "optB88-vdW": 2.93, "RPBE": 2.6}, {"member": "ScSi(010)", "note": "On the lowest proposed path DFT found no saddle, and its products relaxed straight back to the reactants. The path may rise further, so the barrier is a lower bound for it.", "rev-vdW-DF2": 3.31, "r²SCAN+rVV10": 3.58, "optB88-vdW": 3.42, "RPBE": 3.32}], "agreement": {"margin": 0.05, "all methods but RPBE": {"on_each_member's_sign": {"agree": 2, "disagree": 0}, "on_each_pair's_order": {"agree": 1, "disagree": 0}}, "all methods": {"on_each_member's_sign": {"agree": 2, "disagree": 0}, "on_each_pair's_order": {"agree": 1, "disagree": 0}}, "r²SCAN+rVV10 against rev-vdW-DF2": {"on_each_member's_sign": {"agree": 2, "disagree": 0}, "on_each_pair's_order": {"agree": 1, "disagree": 0}, "mean_difference": 0.235, "mean_absolute_difference_as_percent_of_the_mean_size": 7.6, "mean_absolute_difference_in_changes_between_members_as_percent_of_their_mean_size": 15.6}, "optB88-vdW against rev-vdW-DF2": {"on_each_member's_sign": {"agree": 2, "disagree": 0}, "on_each_pair's_order": {"agree": 1, "disagree": 0}, "mean_difference": 0.09, "mean_absolute_difference_as_percent_of_the_mean_size": 2.9, "mean_absolute_difference_in_changes_between_members_as_percent_of_their_mean_size": 8.9}, "RPBE against rev-vdW-DF2": {"on_each_member's_sign": {"agree": 2, "disagree": 0}, "on_each_pair's_order": {"agree": 1, "disagree": 0}, "mean_difference": -0.125, "mean_absolute_difference_as_percent_of_the_mean_size": 4.4, "mean_absolute_difference_in_changes_between_members_as_percent_of_their_mean_size": 60.0}}}]}